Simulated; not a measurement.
{"formula": "Y8Pt3Te4S", "space_group": "R-3m", "property": "optical response and colour of a metal", "method": {"name": "r²SCAN+rVV10", "program": "dft", "known_error": "In our tests on 21 metals, its reflectance near 633 nm missed the measured one by 4 percentage points in the median, but by 19 to 28 in copper, TiN and AuAl₂, and in an earlier test by 38 in VN."}, "notes": ["The spectrum is that of independent particles, without local fields or spin–orbit coupling. The free electrons' damping isn't calculated, but taken as 0.1 eV. The transitions between bands are smeared by 0.1 eV, and their lifetimes, which would smooth peaks and dips, are left out.", "A reflectance is a flat surface's at normal incidence, and the colour is that of its mirror reflection in daylight. They and ε are means over polarisations. The film is free-standing and has that mean ε, and the sunlight is AM1.5G. The sphere is far smaller than the wavelength, and a value for a range is a mean over photon energy. The dip is the lowest clear local minimum from 390 to 750 nm, and its place is only rough.", "The lowest plasmon is taken as the first energy at which ε₁ rises through zero with an ε₂ under 2, or under 5 if that zero is sharp. The strongest peak of energy loss can lie far higher. Over 8 eV ε₁ often grazes zero, so the plasmon can be many eV wide, and another zero could have counted. Its energy hasn't been tested against measurement."], "values": {"unscreened_plasma_energy_of_free_electrons_eV": 2.09, "least_unscreened_plasma_energy_over_polarisations_eV": 1.79, "polarisation_of_plasmon_and_onset": "along c", "lowest_plasmon_eV": 14.68, "interband_onset_eV": null, "reflectance_percent": {"450 nm": 32, "550 nm": 27, "633 nm": 20, "650 nm": 19}, "permittivity_at_633_nm": {"ε1": 4.9, "ε2": 3.5}, "dip_in_reflectance": {"wavelength_nm": 670, "reflectance_percent": 19}, "interband_ε2": {"0.5 eV": 56, "0.75 eV": 24, "1 eV": 12, "1.25 eV": 9.8, "1.5 eV": 6.1, "2 eV": 3.5, "3 eV": 8.2, "5 eV": 8.4}, "colour_CIELAB": {"L*": 58, "a*": -3, "b*": -9, "C*": 9}, "sunlight_absorbed_by_an_opaque_piece_percent": 60, "daylight_through_a_10_nm_film_percent": 59, "width_of_hyperbolic_range_eV": 0.0, "absorption_of_a_small_sphere_in_water_um2_per_um3": {"400 to 700 nm": 10, "700 to 1350 nm": 15}, "mean_interband_ε2_from_800_to_2500_nm": 18}, "structure": {"cell": {"a": 8.286, "c": 21.415}, "sites": [["Y", "6c", 0, 0, 0.2362], ["Y", "18h", 0.1639, 0.8361, 0.0953], ["Pt", "9d", 0.5, 0, 0.5], ["Te", "3a", 0, 0, 0], ["Te", "9e", 0.5, 0, 0], ["S", "3b", 0, 0, 0.5]], "relaxed_in": "r²SCAN+rVV10", "starting_structure": "a calculated one from the Alexandria database"}, "ground_state": {"method": "r²SCAN+rVV10", "program": "dft", "energy_above_hull_meV_per_atom": 59, "magnetic_order": "none"}, "notes_on_the_results": {"notes": ["The free electrons' plasma energy is 2.09 eV (1.8 across c and 2.6 along c). The plasmon is given for light polarised along c, where the crystal conducts best. That polarisation's ε₁ first rises through zero at 1.50 eV, but with an ε₂ of 4.3 that is too damped to count as a plasmon. With such a loss a zero counts only if its width is under a fifth of its energy, and this one's width is 0.55 eV. The lowest zero that is sharp, or has little loss, is the plasmon at 14.68 eV.", "Up to 8 eV, the mean ε₂ of the transitions between bands has a local peak of 11 at 3.6 eV. For light polarised along c, the ε₂ of the transitions between bands is already over 1 at 0.3 eV, the lowest energy that is looked at, so no onset is given. A clear window, in which it stays under 1 just above the plasmon, is looked for only where the plasmon lies under 5 eV.", "Between 0.5 and 5 eV, a small sphere of it in water absorbs with its most prominent peak at 1.56 eV, where its cross-section for each volume is 22 μm² per μm³ and ε is −1.3 + 6.2i for the polarisation that absorbs most. By 5 eV that cross-section has risen further, to 44. The sphere's plasmon needs ε₁ near −3.5 and a small ε₂.", "From 5.73 eV to 5.97 eV, ε₁ is negative for one polarisation and positive for another, and that is the widest of several such stretches. But to count as hyperbolic it has to be larger in size than ε₂ in both, and no such range is 0.05 eV wide. Within that stretch it comes nearest at 5.87 eV, where ε is −0.56 + 7.9i across c and 0.68 + 9.5i along c."]}, "run_times": {"this_property": ["r²SCAN+rVV10 single point with independent-particle optics (16 atoms, 162 k-points, 81-point k-mesh for the optics, 279 bands, k·p interpolation between the k-points): 39 s on 16 vCPUs (AMD EPYC)."]}}